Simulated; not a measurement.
{"formula": "MgF2", "space_group": "P4_2/mnm", "property": "a dopant's or impurity's charge states, levels and formation energy", "of": {"defect": "Cd on Mg's site"}, "series": ["Guests on Mg's site in MgF2 (P4_2/mnm)", "Cd on Mg's site in different crystals"], "results": {"r²SCAN": {"method": {"name": "r²SCAN supercell at one k-point, searched from several starting structures in PBEsol, corrected for its size, and set against HSE06's band edges, with the energies of the states that are stable or nearly so from a larger supercell of 192 atoms", "program": "VASP 6.6.1 for the supercells and the alignment of the band edges, and our DFT code for the host's permittivities, gap in HSE06 and competing phases, with our own scripts for the search, the relaxations and the size correction", "known_error": "As it's run here, against 16 measured levels of s and p elements on a site (12 in Si or Ge), this method was 0.09 eV off on average, or 7% of the gap (34% at worst), where guessing mid-gap is 31% off. That passed our mark. It gave no value for 2 more. The tests of the method as it's run here weren't blind: the calculation, and our rules for which values count, were refined after results on those cases had been seen, though nothing was fitted to them. Formation energies were checked only for 8 interstitial 3d metals in Si, and were 0.43 eV (16%) from measured ones on average, and mostly too low.", "formation_energies": "They are VASP's, all lowered by 0.15 eV, which is our DFT code's difference from it on single points at a charge of 0, each with its own elements. That is because VASP's PAW files here are lighter."}, "values": {"host_band_gap_in_HSE06_eV": 9.47, "stable_charges": [0, -2], "further_charges_may_be_stable": true, "transition_levels": [{"charges": "0/-2", "above_valence_band_eV": 8.78, "below_conduction_band_eV": 0.69}], "formation_energy_with_fermi_level_at_valence_band_top_eV": {"0": 0.55, "-1": 9.34, "-2": 18.1}, "formation_energy_with_fermi_level_in_mid_gap_eV": null, "growth_for_these_energies": {"favours_the_defect": "most", "chemical_potentials_from_elements_at_0_K_eV": {"Cd": -5.32, "Mg": -9.34}, "in_equilibrium_with": ["solid CdF₂ from the Materials Project"]}}, "bader_charges": {"method": "Bader's partition of r²SCAN's density in our DFT code, on VASP's structures and spins, in units of e. They are usually much smaller than formal charges.", "by_the_cell's_charge": {"0": {"guest": 1.52, "atom_that_it_replaces": 1.8, "nearest_neighbours": [{"element": "F", "count": 6, "mean_charge": -0.85, "in_the_perfect_crystal": -0.9}]}, "−2": {"guest": 0.22, "atom_that_it_replaces": 1.8, "nearest_neighbours": [{"element": "F", "count": 6, "mean_charge": -0.9, "in_the_perfect_crystal": -0.9}]}}}, "second_code": {"method": "Our DFT code repeated the stable states in r²SCAN as single points on VASP's structures and spins, with its own PAW files and its own energies of the elements. It then searched each for a lower electronic state, with the spin free and the atoms held. The structures, the band edges, any change in a larger supercell and any hydrogen-like estimate are taken from the first calculation, so those aren't checked. For a localised carrier only the closed shell at its structure was repeated, since its energy is taken from that.", "levels_above_valence_band": {"(0/−2)": {"VASP_eV": 8.78, "dft_eV": 8.82, "difference_as_percent_of_the_gap": 0.4}}, "search_by_charge": {"0": "It found no state more than 0.05 eV lower.", "−2": "It found no state more than 0.05 eV lower."}}, "g0w0": {"method": "Our DFT code ran G₀W₀ from r²SCAN, without spin–orbit coupling, on the host's own cell, with a k-mesh of 5×3×3, and on the defect's closed shells, with the supercell's 78 sites and one k-point. A closed shell's quasiparticle gives the level with the atoms held, and our own code corrects that for the cell's size, taking its charge as a point. VASP's energy of the relaxation that follows is added where an electron leaves, and subtracted where one arrives. A level that takes several electrons at once is the mean of its steps. These levels weren't converged in the cell's size or checked against measurements, and a d or f level can depend strongly on the functional from which G₀W₀ starts.", "host's_gap_eV": 12.54, "levels": {"(0/−2)": {"r²SCAN's_level_as_percent_of_HSE06's_gap": 93, "G₀W₀'s_level_above_its_valence_band_eV": 10.88, "as_percent_of_its_gap": 87, "steps": [{"from_charge": 0, "to_charge": -1, "G₀W₀'s_level_with_the_atoms_held_eV": 12.38, "r²SCAN's_relaxation_energy_eV": 1.23, "change_in_a_larger_supercell_eV": -0.06}, {"from_charge": -2, "to_charge": -1, "G₀W₀'s_level_with_the_atoms_held_eV": 8.5, "r²SCAN's_relaxation_energy_eV": 2.08, "change_in_a_larger_supercell_eV": 0.1}]}}}}, "HSE06": {"method": {"name": "HSE06 supercell at one k-point, with the atoms relaxed from where r²SCAN left them after a search in PBEsol, and corrected for its size, with r²SCAN's changes of energy in a larger supercell of 192 atoms", "program": "Our DFT code, after the semilocal runs in VASP 6.6.1, with our own scripts for the search, the relaxations and the size correction", "known_error": "As it's run here, against 18 measured levels of s and p elements on a site (13 in Si or Ge), this method was 0.08 eV off on average, or 9% of the gap (36% at worst), and mostly too high, where guessing mid-gap is 32% off. That passed our mark. The tests of the method as it's run here weren't blind: the calculation, and our rules for which values count, were refined after results on those cases had been seen, though nothing was fitted to them."}, "values": {"stable_charges": null, "transition_levels": null}}, "DD-RSH-CAM": {"method": {"name": "DD-RSH-CAM supercell at one k-point, with the atoms relaxed from where r²SCAN left them after a search in PBEsol, and corrected for its size, with r²SCAN's changes of energy in a larger supercell of 192 atoms", "program": "Our DFT code, after the semilocal runs in VASP 6.6.1, with our own scripts for the search, the relaxations and the size correction", "known_error": "As it's run here, against 16 measured levels of s and p elements on a site (13 in Si or Ge), this method was 0.10 eV off on average, or 10% of the gap (42% at worst), and mostly too high, where guessing mid-gap is 31% off. That passed our mark. It gave no value for 2 more. The tests of the method as it's run here weren't blind: the calculation, and our rules for which values count, were refined after results on those cases had been seen, though nothing was fitted to them."}, "values": {"host_band_gap_eV": 14.21, "stable_charges": null, "transition_levels": [{"charges": "+1/0", "above_valence_band_eV": null, "below_conduction_band_eV": null}, {"charges": "0/-1", "above_valence_band_eV": 12.45, "below_conduction_band_eV": 1.76}, {"charges": "-1/-2", "above_valence_band_eV": 12.5, "below_conduction_band_eV": 1.72}]}}}, "agreement": "This defect has no settled list of stable charges in HSE06 or DD-RSH-CAM, so the functionals aren't compared on those, or on whether it has donor or acceptor levels. No level has a value in two of them. Levels that aren't settled in HSE06 and DD-RSH-CAM are left out of this comparison, and may differ more. These results aren't independent: the hybrids start from r²SCAN's structures and spins, or from each other's, and try no other charge, and r²SCAN takes HSE06's band edges.", "explaining_quantities": {"about": "These are for the first supercell, and the charges that came out stable, except those whose energy is only an estimate. Each functional relaxes from the last one's structure, and stops once it's predicted to gain under 8 meV more (16 in r²SCAN, after its first step), so distances may be a few hundredths of an Å off its own minimum, or still the last one's. One k-point can split bonds that should be equal, by as much as 6% for a soft centre in a narrow gap, and so a splitting of that size doesn't show a real distortion. A guest's move off its site may be false too. Orbitals are Kohn–Sham ones at the supercell's one k-point, which misses the band edges, and count from that functional's own valence-band top with no correction for the cell's charge, so they aren't transition levels. The nearest atoms needn't all be bonded.", "host_band_edges_on_r²SCAN's_structure_with_the_mean_potentials_aligned": {"r²SCAN": {"valence_band_top_eV": 0.0, "conduction_band_bottom_eV": 8.05}, "HSE06": {"valence_band_top_eV": -1.13, "conduction_band_bottom_eV": 8.34}}, "host_static_permittivity_in_r²SCAN_principal_values": [4.6, 5.4, 5.4], "r²SCAN": {"moments_and_shares": "within VASP's atomic spheres", "nearest_atoms_of_the_replaced_atom_Å": {"F": [1.98, 1.98, 1.99, 1.99, 1.99, 1.99]}, "by_charge": {"+1": {"is_settled": false, "nearest_atoms_Å": {"F": [2.05, 2.06, 2.06, 2.06, 2.19, 2.19]}, "guest_off_its_site_Å": 0.01, "largest_move_of_a_host_atom_Å": 0.2, "percent_of_the_trapped_carrier_on_the_guest": 41}, "0": {"no_atom_moved_in_this_functional": true, "nearest_atoms_Å": {"F": [2.15, 2.15, 2.2, 2.2, 2.2, 2.2]}, "guest_off_its_site_Å": 0.01, "largest_move_of_a_host_atom_Å": 0.22, "the_cell's_moment_μB": 0, "highest_filled_orbital": {"eV": 0.2, "percent_on_the_guest": 29}, "lowest_empty_orbital": {"eV": 7.8, "percent_on_the_guest": 46}}, "-2": {"nearest_atoms_Å": {"F": [2.44, 2.45, 2.48, 2.67, 2.69, 2.73, 3.01]}, "guest_off_its_site_Å": 0.84, "largest_move_of_a_host_atom_Å": 1.23, "the_cell's_moment_μB": 0, "highest_filled_orbital": {"eV": 5.64, "percent_on_the_guest": 58}, "lowest_empty_orbital": {"eV": 8.91, "percent_on_the_guest": 7}}}}, "HSE06": {"moments_and_shares": "Hirshfeld's and Voronoi's, in our DFT code", "nearest_atoms_of_the_replaced_atom_Å": {"F": [1.98, 1.98, 1.99, 1.99, 1.99, 1.99]}, "by_charge": {"0": {"is_settled": false, "no_atom_moved_in_this_functional": true, "nearest_atoms_Å": {"F": [2.15, 2.15, 2.2, 2.2, 2.2, 2.2]}, "guest_off_its_site_Å": 0.01, "largest_move_of_a_host_atom_Å": 0.22, "the_cell's_moment_μB": 0, "highest_filled_orbital": {"eV": 0.22, "percent_on_the_guest": 23}, "lowest_empty_orbital": {"eV": 9.34, "percent_on_the_guest": 25}}, "-2": {"is_settled": false, "nearest_atoms_Å": {"F": [2.43, 2.43, 2.48, 2.66, 2.68, 2.73, 2.99]}, "guest_off_its_site_Å": 0.84, "largest_move_of_a_host_atom_Å": 1.22, "the_cell's_moment_μB": 0, "highest_filled_orbital": {"eV": 6.56, "percent_on_the_guest": 47}, "lowest_empty_orbital": {"eV": 10.33, "percent_on_the_guest": 4}}}}, "DD-RSH-CAM": {"moments_and_shares": "Hirshfeld's and Voronoi's, in our DFT code", "nearest_atoms_of_the_replaced_atom_Å": {"F": [1.99, 1.99, 1.99, 1.99, 1.99, 1.99]}, "by_charge": {"+1": {"is_settled": false, "nearest_atoms_Å": {"F": [1.98, 2.02, 2.04, 2.05, 2.18, 2.19]}, "guest_off_its_site_Å": 0.02, "largest_move_of_a_host_atom_Å": 0.2, "the_cell's_moment_μB": 1, "moment_on_the_guest_μB": 0.31, "highest_filled_orbital": {"eV": 0.13, "percent_on_the_guest": 13}, "lowest_empty_orbital": {"eV": 5.25, "percent_on_the_guest": 36}}, "0": {"is_settled": false, "nearest_atoms_Å": {"F": [2.15, 2.15, 2.18, 2.18, 2.18, 2.18]}, "guest_off_its_site_Å": 0.0, "largest_move_of_a_host_atom_Å": 0.21, "the_cell's_moment_μB": 0, "highest_filled_orbital": {"eV": 0.36, "percent_on_the_guest": 19}, "lowest_empty_orbital": {"eV": 14.27, "percent_on_the_guest": 20}}, "-1": {"is_settled": false, "nearest_atoms_Å": {"F": [2.29, 2.29, 2.39, 2.39, 2.42, 2.42]}, "guest_off_its_site_Å": 0.23, "largest_move_of_a_host_atom_Å": 0.55, "the_cell's_moment_μB": 1, "moment_on_the_guest_μB": 0.53, "highest_filled_orbital": {"eV": 9.6, "percent_on_the_guest": 47}, "lowest_empty_orbital": {"eV": 13.86, "percent_on_the_guest": 34}}, "-2": {"is_settled": false, "nearest_atoms_Å": {"F": [2.46, 2.46, 2.53, 2.66, 2.68, 2.76, 3.07]}, "guest_off_its_site_Å": 0.76, "largest_move_of_a_host_atom_Å": 1.29, "the_cell's_moment_μB": 0, "highest_filled_orbital": {"eV": 8.61, "percent_on_the_guest": 50}, "lowest_empty_orbital": {"eV": 15.05, "percent_on_the_guest": 6}}}}}, "structure": {"host": {"relaxed_in": "r²SCAN", "relaxed_by": "our DFT code", "cell": {"a": 4.619, "c": 3.045}, "sites": [["Mg", "2a", 0, 0, 0], ["F", "4f", 0.303, 0.303, 0]], "starting_structure": "a measured one from the Crystallography Open Database"}, "defect_in_r²SCAN": {"supercell_vectors_Å": [[9.239, 0.0, -3.045], [0.0, 4.619, -9.134], [4.619, 9.239, 0.0]], "the_16_nearest_atoms_from_the_guest_by_charge_Å": {"+1, not settled": [["F", 0.9, -0.91, -1.59], ["F", 1.46, 1.45, 0.01], ["F", -1.48, -1.44, 0.01], ["F", -0.91, 0.92, 1.61], ["F", -0.97, 0.98, -1.7], ["F", 0.96, -0.97, 1.72], ["Mg", -0.04, 0.04, -3.15], ["Mg", 0.03, -0.04, 3.17], ["F", 1.37, -3.16, 0.01], ["F", -1.38, 3.17, 0.01], ["F", 3.18, -1.37, 0.0], ["F", -3.19, 1.37, 0.01], ["F", 1.42, 1.38, -3.02], ["F", -1.41, -1.39, -3.03], ["F", 1.4, 1.4, 3.04], ["F", -1.43, -1.38, 3.04]], "0": [["F", -1.52, -1.52, 0.0], ["F", 1.53, 1.5, 0.0], ["F", -0.97, 0.96, -1.73], ["F", -0.97, 0.96, 1.72], ["F", 0.98, -0.96, 1.72], ["F", 0.98, -0.97, -1.72], ["Mg", 0.01, -0.01, -3.12], ["Mg", 0.0, -0.01, 3.12], ["F", -1.38, 3.16, 0.0], ["F", -3.19, 1.37, 0.0], ["F", 1.4, -3.18, 0.0], ["F", 3.2, -1.39, 0.0], ["Mg", -2.34, 2.32, -1.54], ["F", 1.43, 1.4, -3.04], ["F", -1.4, -1.42, -3.05], ["F", -1.41, -1.42, 3.04]], "-2": [["F", -1.4, -0.01, 2.01], ["F", -1.39, -0.04, -2.02], ["F", 2.48, 0.12, 0.0], ["F", 0.88, -1.83, 1.73], ["F", 0.9, -1.84, -1.73], ["F", -1.58, -2.23, 0.01], ["F", -1.63, 2.53, 0.02], ["Mg", 2.26, 1.41, 1.52], ["Mg", 2.27, 1.41, -1.52], ["Mg", -0.09, -0.88, 3.07], ["Mg", -0.07, -0.89, -3.08], ["Mg", -2.39, 1.49, -1.55], ["F", -3.21, 0.54, -0.05], ["Mg", -2.48, 1.48, 1.55], ["F", 1.31, 0.55, 3.08], ["F", 0.88, 2.89, -1.55]]}}}, "notes": {"on all the methods": ["Charges from +1 to −2 were calculated, in a supercell of 78 atoms whose images lie 9.7 Å apart. There, at one mean-value k-point, away from Γ, VASP relaxed 42 defect structures with PBEsol, and then, with r²SCAN, the best at each charge that the defect held. A relaxation stops, often at its first step in the second functional, once it is predicted to gain under 4 meV more in the first or 8 meV in the second (16 after its first step), and that gain is counted. One that runs out of steps may have up to 50 meV left. The size correction (after Kumagai and Oba) uses a static permittivity of 4.6 to 5.4 by axis. Of the structures in PBEsol, 20 began from random distortions, at charges of 0, −1 and −2. Where PBEsol left other forms near the best there, the lowest few were relaxed in r²SCAN too. Last, two in PBEsol began from the best structure of a nearby charge. That stage found no clearly lower state that is counted.", "An electron that might trap itself beside it wasn't sought.", "Every value leaves out spin–orbit coupling, which in r²SCAN hardly changes the host's gap.", "The host was relaxed with its symmetry kept. On a coarser k-mesh that both codes took, VASP's gap with the supercell's PAW files differs from our DFT code's in HSE06 by −0.035 eV (−0.4%), and in DD-RSH-CAM by −0.087 eV (−0.6%). The conduction-band bottom is set by our DFT code's gap, so depths below it from VASP's cells would change by as much against VASP's own.", "DD-RSH-CAM's share of exact exchange comes from the electronic permittivity in r²SCAN, and wasn't made self-consistent. Fitted to the screening in the random-phase approximation on r²SCAN's bands, its inverse range is 1.53 Å⁻¹.", "The search can still miss a lower structure. In 91 settled defects of a random sample, twelve further random starting structures at each charge that they held lowered the least energy at some Fermi level by over 0.1 eV in 11, in r²SCAN's first supercell. The median of those falls was 0.4 eV (17% of the gap), and the largest 1.9 eV. Counting unstable charges too, 27 of 424 states fell by over 0.1 eV. This record's values include no such further random structures.", "To scale any error here, 0.1 eV is 1.1% of this crystal's gap in HSE06. The tests and other runs of ours that the methods' notes cite mostly used earlier builds of the programs."], "on r²SCAN": ["Aligned by the mean electrostatic potential, HSE06's valence-band top lies 1.13 eV below r²SCAN's, and its conduction-band bottom 0.29 eV above r²SCAN's, whose gap is 8.05 eV with the supercell's settings. Unless it is said below, a deep level stays put while those edges move, so its depth changes by that edge's shift.", "With r²SCAN, VASP also relaxed the states that are stable or nearly so in a larger supercell, of 192 atoms whose images lie 13.1 Å apart, and corrected them likewise. That changed their energies by +0.03 eV at +1 with the hole trapped, −0.01 eV at 0, −0.07 eV at −1 and +0.03 eV at −2. The results include those changes, while the structures and the relaxation that follows a capture are the first cell's. Any other charge takes the change of the nearest one that was repeated without a trapped carrier. Counting from the valence-band top, the first cell alone gave (+1/0) at 1.48 eV; (0/−2) at 8.76 eV. Not all of that is settled.", "The level (0/−2) takes more than one electron at once, but there the charge −1 lies 0.01 eV higher, so near that a negative U isn't shown.", "At a charge of 0, it has 6 F at 2.15 to 2.20 Å, where Mg had 6 F at 1.99 Å. At a charge of −2, it has 6 F at 2.44 to 2.73 Å, where Mg had 6 F at 1.99 Å, and lies 0.8 Å off the site, and one F atom has moved 1.2 Å away from the defect's site. At a charge of +1 the defect has the localised hole. 41% of its orbital is on one Cd, with 55% in all on four F nearby. The Cd's 6 bonds to F, of 2.15 to 2.20 Å, shorten by between 0.01 and 0.16 Å.", "The following capture's numbers are only for information, and aren't settled, since the energy of one of its two charges isn't. At a charge of +1 the defect can capture an electron from the conduction-band bottom, which frees 8.03 eV. The atoms then move, by 1.6 amu^½ Å in mass-weighted distance, and give 1.49 eV to phonons, so the emission peaks at 6.54 eV. Of that relaxation, 0.65 eV is the correction for the cell's size, mostly for the ions' polarisation beyond it. The motion and its forces are only those within the cell. By the forces that set off that motion, the phonons' mean energy is 65 meV, and so the Huang–Rhys factor is 23. That makes the band 0.73 eV wide at half its height in the cold, and 0.79 eV at 300 K. The two states' parabolas cross 7.2 eV up, which is the classical barrier to capture without light. Any error in HSE06's gap passes into these energies.", "The search stops at a charge of +1, though the defect may have more electrons to lose. So a level may be missing, and the formation energy too high where the Fermi level is low. Runs beyond it were made, but some didn't settle or moved atoms too far out for this cell.", "A hole traps itself beside it by 1.44 eV, and in the perfect crystal by 1.42 eV, so the defect hardly binds it, and the energy and levels at a charge of +1 aren't counted.", "These numbers aren't settled, and are only for information. With the Fermi level at the valence-band top, the formation energy came out at −0.89 eV at a charge of +1. A localised carrier's energy is from an orbital of the distorted cell without it, and moves with its band edge from r²SCAN to HSE06. Counted from the valence-band top, the runs put the level (+1/0) at 1.44 eV. In mid-gap the formation energy came out at 0.55 eV.", "F₂ is taken as no richer than at 1000 K and 1 bar, and all else is at 0 K. With the Fermi level less than 0.42 eV below the conduction-band bottom its energy is below zero, so it would form until it had pushed the Fermi level back.", "In GaN, two holes that spread as far over their neighbours as this one still came out about 0.2 eV too deep, or 6% of its gap, in the larger supercell. HSE06 often makes so wide a gap too narrow, by a few tenths of an eV or, in the widest, by over 2 eV, so levels may lie further from one edge or both than is given, and one just inside the true gap may be missed. The edges' error also passes into the formation energies of charged states, and of those with a shallow or localised carrier.", "The chemical potentials rest on energies at 0 K in r²SCAN, by our DFT code, of the elements, the host and any competing phases, each relaxed within its symmetry and searched for lower magnetic states in small cells. Those phases were picked from lists of known and predicted crystals by earlier calculations and learned potentials' estimates, so one may have been missed. Unmeasured cells that seem to be only the host with a little of the guest weren't counted.", "The formation energy depends only on the difference between the two chemical potentials, and other pairs may give the same.", "Only the nearest neighbours are listed, so longer bonds may be left out."], "on HSE06": ["Our DFT code then relaxed the perfect cell and four of the defect's structures in HSE06, on the same lattice. The perfect cell's atoms hardly moved. The valence-band top and the gap of 9.47 eV are HSE06's by our DFT code for the crystal's own cell, whose atoms were relaxed likewise, but on a k-mesh and with its symmetry kept. That hardly changed the gap.", "At each structure's end our DFT code searched for a lower electronic state, with the net spin free. The atoms were held in that search, so it can miss a state that is lower only once they have moved. For the states that count it found none more than 0.03 eV lower.", "With r²SCAN, VASP also relaxed the states that are stable or nearly so in a larger supercell, of 192 atoms whose images lie 13.1 Å apart, and corrected them likewise. That changed their energies by +0.03 eV at +1, −0.01 eV at 0, −0.07 eV at −1 and +0.03 eV at −2. HSE06 wasn't run in that cell, and its energies at those charges are given the same changes. Any other charge takes the change of the nearest one that was repeated without a trapped carrier. Where its own hole is spread and not trapped, that state takes the change of the one without it.", "Its levels in HSE06 aren't settled, since the study in r²SCAN, with self-interaction taken out, traps a hole on it, and the hybrid binds it less than that study does, and by under 0.6 eV if at all, starting from a structure from that study.", "Counting from the valence-band top, the study from r²SCAN's energies, in the same gap, has (+1/0) at 1.44 eV; (0/−2) at 8.78 eV. That study's energy at a charge of +1 isn't plain r²SCAN's, whose self-interaction tends to spread a carrier. The trapped hole's energy is taken from its orbital, as calculated in the same structure without that carrier. Not all of that study's levels are settled.", "These further numbers aren't settled. By HSE06's own states, at +1, 0, −1 and −2, (+1/0) lies 0.14 eV above the valence-band top, and (0/−2) lies 0.60 eV below the conduction-band bottom."], "on DD-RSH-CAM": ["Our DFT code then relaxed the perfect cell and four of the defect's structures in DD-RSH-CAM, on the same lattice. The perfect cell's atoms moved by up to 0.01 Å, which gained 0.03 eV, and the defect's structures were given the same moves beforehand. The valence-band top and the gap of 14.21 eV are DD-RSH-CAM's by our DFT code for the crystal's own cell, whose atoms were relaxed likewise, but on a k-mesh and with its symmetry kept. That widened the gap by 0.01 eV. DD-RSH-CAM's share of exact exchange falls from 100% at short range to 51% at long range, which is the inverse of the crystal's electronic permittivity, and is half way between at 0.3 Å.", "The study in r²SCAN has these doubts. A hole traps itself beside it by 1.44 eV, and in the perfect crystal by 1.42 eV, so the defect hardly binds it, and the energy and levels at a charge of +1 aren't counted. The hybrid started only from its structures, so a level beside a charge of +1 isn't settled here either.", "At each structure's end our DFT code searched for a lower electronic state, with the net spin free. The atoms were held in that search, so it can miss a state that is lower only once they have moved. For the states that count it found none more than 0.03 eV lower.", "With r²SCAN, VASP also relaxed the states that are stable or nearly so in a larger supercell, of 192 atoms whose images lie 13.1 Å apart, and corrected them likewise. That changed their energies by +0.03 eV at +1, −0.01 eV at 0, −0.07 eV at −1 and +0.03 eV at −2. DD-RSH-CAM wasn't run in that cell, and its energies at those charges are given the same changes. Any other charge takes the change of the nearest one that was repeated without a trapped carrier. Where its own hole is spread and not trapped, that state takes the change of the one without it.", "As the Fermi level rises through the gap, the defect's charge seems to go from +1 to 0, then −1, then −2. (+1/0) isn't settled, and came out 2.27 eV above the valence-band top and 11.94 eV below the conduction-band bottom. (0/−1) lies 12.45 eV above the valence-band top and 1.76 eV below the conduction-band bottom. (−1/−2) lies 12.50 eV above the valence-band top and 1.72 eV below the conduction-band bottom.", "Counting from the valence-band top, the study from r²SCAN's energies, in HSE06's gap of 9.5 eV, has (+1/0) at 1.44 eV; (0/−2) at 8.78 eV. That puts (+1/0) 8.03 eV and (0/−2) 0.69 eV below HSE06's conduction-band bottom. That study's energy at a charge of +1 isn't plain r²SCAN's, whose self-interaction tends to spread a carrier. The trapped hole's energy is taken from its orbital, as calculated in the same structure without that carrier. Not all of that study's levels are settled.", "At a charge of 0, it has 6 F at 2.15 to 2.18 Å, where Mg had 6 F at 1.99 Å. At a charge of +1, with one unpaired electron and 76% of the atoms' spin on one Cd and two F, it has 6 F at 1.98 to 2.19 Å, where Mg had 6 F at 1.99 Å. At a charge of −1, with one unpaired electron and 53% of the atoms' spin on one Cd, it has 6 F at 2.29 to 2.42 Å, where Mg had 6 F at 1.99 Å. At a charge of −2, it has 6 F at 2.46 to 2.76 Å, where Mg had 6 F at 1.99 Å, and lies 0.8 Å off the site, and one F atom has moved 1.3 Å away from the defect's site.", "The defect's own relaxation in DD-RSH-CAM gained 0.08 eV at +1, 0.01 eV at 0, 0.03 eV at −1 and 0.09 eV at −2. With self-interaction taken out, the study in r²SCAN traps a hole 1.44 eV from the valence-band top, at a charge of +1. Methods can differ by half an eV or more on such a carrier, even on one structure.", "The following capture's numbers are only for information, and aren't settled, since its level isn't. At a charge of +1 the defect can capture an electron from the conduction-band bottom, which frees 11.94 eV. The atoms then move, by 2.0 amu^½ Å in mass-weighted distance, and give 1.82 eV to phonons, so the emission peaks at 10.13 eV. Of that relaxation, 0.67 eV is the correction for the cell's size, mostly for the ions' polarisation beyond it. The motion and its forces are only those within the cell. By the forces that set off that motion, the phonons' mean energy is 65 meV, and so the Huang–Rhys factor is 28. That makes the band 0.81 eV wide at half its height in the cold, and 0.88 eV at 300 K. The two states' parabolas cross 14.1 eV up, which is the classical barrier to capture without light. Any error in DD-RSH-CAM's gap passes into these energies.", "The search stops at a charge of +1, though the defect may have more electrons to lose. So a level may be missing where the Fermi level is low. Runs beyond it were made, but some didn't settle or moved atoms too far out for this cell.", "The charge −1 is stable by only 0.03 eV, which is within this method's error, so it may not be stable at all. In our tests on seven alkali halides, DD-RSH-CAM's gap was within 0.45 eV of the measured one in five, and 0.8 and 1.3 eV too wide in the two fluorides. So this gap may be too wide, and levels may lie nearer one edge or both than is given.", "Only the nearest neighbours are listed, so longer bonds may be left out."]}, "run_times": ["HSE06 single point, with a search for lower states, in our DFT code (78 atoms): 225 s on 8 vCPUs (AMD EPYC).", "HSE06 relaxation, with a search for lower states, in our DFT code, 5 runs (78 atoms): 119 to 1,637 s each on 8 vCPUs (AMD EPYC, Intel Xeon).", "HSE06 band edges of the host in our DFT code (6 atoms): 5 s on 16 vCPUs (AMD EPYC).", "HSE06 relaxation of the host's own cell in our DFT code (6 atoms): 10 s on 8 vCPUs (AMD EPYC).", "HSE06 band edges of the host in our DFT code (6 atoms): 11 s on 8 vCPUs (AMD EPYC).", "DD-RSH-CAM single point, with a search for lower states, in our DFT code, 2 runs (78 atoms): 446 to 546 s each on 8 vCPUs (AMD EPYC).", "DD-RSH-CAM relaxation, with a search for lower states, in our DFT code, 5 runs (78 atoms): 270 to 2,489 s each on 8 vCPUs (AMD EPYC, Intel Xeon).", "DD-RSH-CAM band edges of the host in our DFT code (6 atoms): 10 s on 16 vCPUs (AMD EPYC).", "DD-RSH-CAM relaxation of the host's own cell in our DFT code (6 atoms): 80 s on 8 vCPUs (Intel Xeon).", "DD-RSH-CAM band edges of the host in our DFT code (6 atoms): 14 s on 8 vCPUs (AMD EPYC).", "r²SCAN single point, with a search for lower states, in our DFT code, 4 runs (78 atoms): 30 to 106 s each on 8 vCPUs (AMD EPYC, Intel Xeon).", "r²SCAN single point of a reference in our DFT code, 2 runs (2 atoms): 4 to 6 s each on 8 vCPUs (AMD EPYC, Intel Xeon).", "G₀W₀ of the host in our DFT code (6 atoms): 6 s on 16 vCPUs (AMD EPYC).", "G₀W₀ of a doped supercell in our DFT code, 2 runs (78 atoms): 107 to 524 s each on 16 vCPUs (Intel Xeon)."]}